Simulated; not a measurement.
{"property": "hyperfine couplings of a paramagnetic defect, as ESR and ENDOR would see them", "host": "diamond", "formula": "C", "defect": "Cl on a site of C", "symbol": "Cl_C", "charge": 1, "spin_S": "1", "method": "Every coupling is calculated by DFT, and not measured, in the plane-wave PAW program VASP 6.6.1 (a patched build), with the tensors as in Szász, Hornos, Marsman and Gali (Phys. Rev. B 88, 075202). Each is under its method's name: the screened hybrid HSE06; DD-PBE0, an unscreened hybrid with a share of 1/ε∞ = 0.173 of exact exchange (with ε∞ from r²SCAN in our DFT code); the meta-GGA r²SCAN; or the GGA PBEsol. With less exact exchange a trapped carrier tends to spread further. The cell has 216 sites, on r²SCAN's lattice from our DFT code, with the Γ point alone, a cutoff of 400 eV and the PAW files C and Cl_GW. The starting structure and the spin came from an earlier search over sites, shapes and spins, in r²SCAN and HSE06 in our DFT code. HSE06 relaxed it at that spin, aiming at forces under 0.05 eV/Å. Each method was then made self-consistent at that one structure and spin, from HSE06's orbitals. The contact term includes VASP's perturbative term for the core's polarisation at C, which VASP finds with a GGA's potential in every method. It leaves out the frozen core's polarisation at Cl. The calculation is scalar-relativistic, with no spin–orbit coupling, and so has no g shift and no orbital term. It has no vibrations either. Nuclear spins, moments and abundances are from EasySpin's table, after Stone (IAEA INDC(NDS)-0658 and 0650).", "lab_check": "For nuclei other than transition-metal guests' own, the method passed its check against 73 measured couplings of 45 centres: HSE06's median error in a coupling's size was 7%, with 65 within 30%. DD-PBE0's was 7%, r²SCAN's 10% and PBEsol's 19%. HSE06's median error in 16 measured quadrupole couplings' sizes was 8%, and 58 of 71 centres had the point group of their source's model. Signs weren't checked, and many of the measured values were read from abstracts or from others' tables. Another 8 measured centres have no finished calculation.", "known_error": "In tests in HSE06 on a few centres, the largest coupling of the atom with the most spin changed by up to 7% in a cell twice as large (5 centres, in SiC, AlN, Si₃N₄ and HfO₂), by up to 3% with a higher cutoff and finer grids (9 centres), and by under 1% when relaxed further (10). In the first two of those tests, weaker couplings changed by up to 11% and 6%. All of those were at the Γ point. For five more centres in smaller cells of InGaZnO₄, In₂O₃ and ZnO, three of them at a mean-value point, the higher cutoff and finer grids changed none by over 4%. In narrower gaps the spin reaches further, and the errors are larger: for Se⁺ in Si, in PBEsol, 512 sites on a mesh changed the nearest Si's coupling by about 20%, and a weaker one by over a factor of two. Each PAW file was tested on a few small radicals or free ions, against all-electron X2C in PySCF in the same functional, with the coupling's operator by our own code. Each isotope below has VASP's error in a for the worst test with s-like spin, and for the worst with pure p or d spin, whose a comes from polarisation alone, where there was such a test. Those errors are percentages of the all-electron HSE06 value, and a positive one lies on the side away from zero. With p or d spin, much of r²SCAN's and PBEsol's difference from HSE06 in a is this error in the core's treatment, so b and the atoms' spins compare the functionals more fairly. The field gradients weren't tested in that way. Quadrupole couplings of B, Zn, Ga, Ge and In may be somewhat off. Searching 47 defects again, with three times the random moves, found a state that was over 0.1 eV lower at 5 of their 154 stable charges (3%), all in oxides.", "definitions": "Couplings are for H = S·A·I, with the state's whole spin S, and include the sign of the isotope's magnetic moment. The isotropic part a is the contact term. The axial part b is half of the dipolar principal value of largest size, so an axial tensor has a + 2b along its axis and a − b across it. At g = 2, 28.0 MHz splits a line by 1 mT. Vzz is the electric field gradient's principal value of largest size, and η is |Vxx − Vyy|/|Vzz|. In the methods other than HSE06, b and Vzz are from the principal values whose axes lie nearest to HSE06's. An atom's spin is the net spin, in electrons, of all the space that is nearer to it than to any other atom, so a vacancy's is shared among its neighbours. The parts by angular momentum are those within its PAW sphere, which misses much of a diffuse orbital and can take in some of a neighbour's. Places are in Å from the defect's middle. They and the axes are in the Cartesian frame of the primitive cell below. A small v is a vacancy.", "notes": ["Another state, with Sz = 0, was relaxed too, and in HSE06 lies 0.04 eV above this one. That one has opposed spins, and so is a mixture of spin states, whose own energies usually lie further apart."], "structure_in_HSE06": {"in_words": "One Cl lies on a 4-fold site of C, with 4 C at 1.69 to 2.03 Å.", "atoms_as_element_x_y_z_spin": ["Cl 0.00 0.00 0.00 0.29", "C 1.00 0.92 -1.00 0.01", "C -1.00 0.91 1.00 0.01", "C -1.13 -1.26 -1.11 0.61", "C 1.11 -1.26 1.13 0.61"]}, "spin_on_all_atoms_by_element": {"HSE06": {"C": 1.71, "Cl": 0.29}, "DD-PBE0": {"C": 1.71, "Cl": 0.29}, "r²SCAN": {"C": 1.71, "Cl": 0.29}, "PBEsol": {"C": 1.71, "Cl": 0.29}}, "isotopes": {"³⁵Cl": {"I": "3/2", "γ/2π_MHz/T": 4.177, "Q_barn": -0.0817, "natural_abundance_percent": 75.78, "tests_on_radicals": {"with s-like spin": {"all_electron_a_in_HSE06_MHz": 75.1, "VASP's_error_percent": {"HSE06": 2, "r²SCAN": -10, "PBEsol": 9}}, "with pure p spin": {"all_electron_a_in_HSE06_MHz": -17.0, "VASP's_error_percent": {"HSE06": -28, "r²SCAN": 82, "PBEsol": -97}}, "VASP's_error_in_b_in_HSE06_percent": 0}}, "¹³C": {"I": "1/2", "γ/2π_MHz/T": 10.708, "natural_abundance_percent": 1.07, "tests_on_radicals": {"with s-like spin": {"all_electron_a_in_HSE06_MHz": 288, "VASP's_error_percent": {"HSE06": 1, "r²SCAN": 9, "PBEsol": 5}}, "with pure p spin": {"all_electron_a_in_HSE06_MHz": 83.2, "VASP's_error_percent": {"HSE06": 5, "r²SCAN": 40, "PBEsol": 19}}, "VASP's_error_in_b_in_HSE06_percent": 3}}}, "about_the_shells": "No symmetry was imposed on the runs. The approximate point group has those of the crystal's operations that keep the nearby atoms within 0.07 Å (0.2 Å in a flexible network, if its bonds match), and the main spins and their couplings within 15%, in HSE06 or on a mesh if one was run. Spins and tensors are averaged over it, since the supercell and its k-point often have less symmetry than the defect. Where they split like nuclei by more than that, the group found is too low. A shell is the nuclei of one element that lie about as far from the defect's middle and whose principal values match within about 5% of the largest, by symmetry or by chance. Its values are their mean, and its place, neighbours and axis are those of one of them. Only the defect's own atoms, those with the most spin and the most strongly coupled are given, and none that lies nearly as close to the defect's image in the next cell. The values are for one frozen structure, whose spin can be gathered on fewer atoms than ESR finds. A real centre that hops or tunnels between like distortions shows their average, and one on another of the host's sites may differ.", "approximate_point_group": "C2v", "shells": [{"nucleus": "³⁵Cl", "count": 1, "role": "the defect's own", "place_Å": "0.00 0.00 0.00", "from_the_nearest_atom_with_the_most_spin_Å": 2.03, "neighbours": "4 C at 1.69 to 2.03 Å", "spin_on_each_atom": {"HSE06": 0.291, "DD-PBE0": 0.29, "r²SCAN": 0.289, "PBEsol": 0.288}, "spin_in_its_sphere_in_HSE06": {"s": 0.055, "p": 0.145, "d": 0.074}, "isotropic_a_MHz": {"HSE06": 268, "DD-PBE0": 265, "r²SCAN": 264, "PBEsol": 265}, "axial_b_MHz": {"HSE06": -9.38, "DD-PBE0": -9.35, "r²SCAN": -8.77, "PBEsol": -9.2}, "principal_values_in_HSE06_MHz": [286, 270, 250], "quadrupole_coupling_eQVzz/h_MHz": {"HSE06": 53.6, "DD-PBE0": 53.3, "r²SCAN": 52.8, "PBEsol": 51.2}, "η_in_HSE06": 0.93}, {"nucleus": "¹³C", "count": 2, "role": "the one with the most spin in HSE06", "place_Å": "1.11 -1.26 1.13", "neighbours": "3 C at 1.48 Å and 1 Cl at 2.03 Å", "spin_on_each_atom": {"HSE06": 0.613, "DD-PBE0": 0.6, "r²SCAN": 0.614, "PBEsol": 0.549}, "spin_in_its_sphere_in_HSE06": {"s": 0.031, "p": 0.412}, "isotropic_a_MHz": {"HSE06": 62.8, "DD-PBE0": 57.3, "r²SCAN": 87.1, "PBEsol": 43.0}, "core's_part_of_a_in_HSE06_MHz": -46.5, "axial_b_MHz": {"HSE06": 38.5, "DD-PBE0": 38.0, "r²SCAN": 39.9, "PBEsol": 34.7}, "principal_values_in_HSE06_MHz": [140, 24.6, 24.1], "axis_of_b_in_HSE06": "-0.57 0.59 -0.57"}, {"nucleus": "¹³C", "count": 4, "place_Å": "2.70 -2.85 0.90", "from_the_nearest_atom_with_the_most_spin_Å": 2.25, "neighbours": "4 C at 1.52 to 1.55 Å", "spin_on_each_atom": {"HSE06": 0.029, "DD-PBE0": 0.029, "r²SCAN": 0.028, "PBEsol": 0.029}, "spin_in_its_sphere_in_HSE06": {"s": 0.005, "p": 0.012}, "isotropic_a_MHz": {"HSE06": 17.6, "DD-PBE0": 17.3, "r²SCAN": 18.6, "PBEsol": 16.5}, "core's_part_of_a_in_HSE06_MHz": -0.92, "axial_b_MHz": {"HSE06": 1.57, "DD-PBE0": 1.56, "r²SCAN": 1.57, "PBEsol": 1.49}, "principal_values_in_HSE06_MHz": [20.8, 16.2, 15.9], "axis_of_b_in_HSE06": "0.63 -0.62 0.47"}, {"nucleus": "¹³C", "count": 2, "place_Å": "2.71 -1.03 2.72", "from_the_nearest_atom_with_the_most_spin_Å": 2.26, "neighbours": "4 C at 1.52 to 1.55 Å", "spin_on_each_atom": {"HSE06": 0.023, "DD-PBE0": 0.023, "r²SCAN": 0.023, "PBEsol": 0.023}, "spin_in_its_sphere_in_HSE06": {"s": 0.004, "p": 0.009}, "isotropic_a_MHz": {"HSE06": 14.1, "DD-PBE0": 13.9, "r²SCAN": 15.1, "PBEsol": 13.2}, "core's_part_of_a_in_HSE06_MHz": -0.63, "axial_b_MHz": {"HSE06": 1.23, "DD-PBE0": 1.21, "r²SCAN": 1.22, "PBEsol": 1.14}, "principal_values_in_HSE06_MHz": [16.6, 13.0, 12.7], "axis_of_b_in_HSE06": "0.64 -0.42 0.64"}, {"nucleus": "¹³C", "count": 4, "place_Å": "-0.02 -1.96 -1.81", "from_the_nearest_atom_with_the_most_spin_Å": 1.48, "neighbours": "4 C at 1.48 to 1.56 Å", "spin_on_each_atom": {"HSE06": -0.004, "DD-PBE0": -0.002, "r²SCAN": -0.008, "PBEsol": 0.004}, "spin_in_its_sphere_in_HSE06": {"s": -0.003, "p": -0.017}, "isotropic_a_MHz": {"HSE06": -9.35, "DD-PBE0": -8.3, "r²SCAN": -9.34, "PBEsol": -5.4}, "core's_part_of_a_in_HSE06_MHz": 1.69, "axial_b_MHz": {"HSE06": 0.49, "DD-PBE0": 0.53, "r²SCAN": 0.51, "PBEsol": 0.6}, "principal_values_in_HSE06_MHz": [-10.3, -9.38, -8.37]}, {"nucleus": "¹³C", "count": 4, "place_Å": "-0.01 -3.72 -3.57", "from_the_nearest_atom_with_the_most_spin_Å": 3.65, "neighbours": "4 C at 1.52 to 1.54 Å", "spin_on_each_atom": {"HSE06": 0.012, "DD-PBE0": 0.012, "r²SCAN": 0.013, "PBEsol": 0.012}, "spin_in_its_sphere_in_HSE06": {"s": 0.002, "p": 0.006}, "isotropic_a_MHz": {"HSE06": 7.39, "DD-PBE0": 7.46, "r²SCAN": 8.21, "PBEsol": 7.99}, "core's_part_of_a_in_HSE06_MHz": -0.52, "axial_b_MHz": {"HSE06": 0.76, "DD-PBE0": 0.76, "r²SCAN": 0.8, "PBEsol": 0.74}, "principal_values_in_HSE06_MHz": [8.9, 6.7, 6.56], "axis_of_b_in_HSE06": "-0.51 0.59 0.62"}, {"nucleus": "¹³C", "count": 2, "place_Å": "0.88 -2.82 -0.88", "from_the_nearest_atom_with_the_most_spin_Å": 2.55, "neighbours": "4 C at 1.53 to 1.56 Å", "spin_on_each_atom": {"HSE06": 0.015, "DD-PBE0": 0.015, "r²SCAN": 0.017, "PBEsol": 0.015}, "spin_in_its_sphere_in_HSE06": {"s": 0.002, "p": 0.009}, "isotropic_a_MHz": {"HSE06": 7.59, "DD-PBE0": 7.39, "r²SCAN": 8.42, "PBEsol": 6.72}, "core's_part_of_a_in_HSE06_MHz": -0.79, "axial_b_MHz": {"HSE06": -0.48, "DD-PBE0": -0.47, "r²SCAN": -0.47, "PBEsol": -0.42}, "principal_values_in_HSE06_MHz": [8.22, 7.92, 6.64], "axis_of_b_in_HSE06": "0.69 0.22 -0.69"}, {"nucleus": "¹³C", "count": 2, "place_Å": "1.82 -0.16 1.83", "from_the_nearest_atom_with_the_most_spin_Å": 1.48, "neighbours": "4 C at 1.48 to 1.56 Å", "spin_on_each_atom": {"HSE06": -0.004, "DD-PBE0": -0.002, "r²SCAN": -0.007, "PBEsol": 0.004}, "spin_in_its_sphere_in_HSE06": {"s": -0.003, "p": -0.017}, "isotropic_a_MHz": {"HSE06": -6.86, "DD-PBE0": -5.68, "r²SCAN": -6.56, "PBEsol": -2.26}, "core's_part_of_a_in_HSE06_MHz": 1.8, "axial_b_MHz": {"HSE06": -0.47, "DD-PBE0": -0.49, "r²SCAN": -0.42, "PBEsol": -0.57}, "principal_values_in_HSE06_MHz": [-7.8, -6.86, -5.93]}], "zero_field_splitting": {"about": "It's for H = D(Sz² − S(S+1)/3) + E(Sx² − Sy²), and has only the electrons' magnetic dipole interaction, in one spin-polarised determinant. That leaves out spin–orbit coupling, which matters beside heavier atoms, or where two spins share one atom or a diatomic. It isn't corrected for spin contamination, which can change it by tens of per cent. A D or an E under about 150 MHz can be wholly the supercell's, and where E is near D/3, D's sign means little. Unless symmetry makes it zero, a small E beside a large D is rough, and is given only as a bound. It missed its check against 8 measured centres in diamond, SiC and h-BN: HSE06's median error in D's size was 42%, with 6 too large, and PBEsol's was 23%.", "D_MHz": {"HSE06": 3799, "DD-PBE0": 3655, "r²SCAN": 3828, "PBEsol": 3315}, "size_of_E_MHz": {"HSE06": 1029, "DD-PBE0": 973, "r²SCAN": 1084, "PBEsol": 821}, "axis_in_HSE06": "0.71 0.00 -0.71"}, "agreement_between_methods": {"about": "Each is against HSE06. The overlap is 1 − Σ|s − s′|/Σ(|s| + |s′|) over all atoms, and is 1 where their spins are the same. The counts and the mean are over the shells above that have a principal value of 5 MHz or more in HSE06, and the mean is of the changes' sizes, in the principal value whose axis lies nearest to that of HSE06's largest.", "DD-PBE0": {"overlap_of_the_atoms'_spins": 0.99, "shells_with_the_same_sign_of_a": "8 of 8", "same_strongest_shell": true, "mean_change_in_the_largest_principal_value_percent": 5}, "r²SCAN": {"overlap_of_the_atoms'_spins": 0.98, "shells_with_the_same_sign_of_a": "8 of 8", "same_strongest_shell": true, "mean_change_in_the_largest_principal_value_percent": 7}, "PBEsol": {"overlap_of_the_atoms'_spins": 0.93, "shells_with_the_same_sign_of_a": "8 of 8", "same_strongest_shell": true, "mean_change_in_the_largest_principal_value_percent": 18}}, "host_crystal": {"space_group": "Fd-3m", "primitive_cell_Å": ["0.0000 1.7799 -1.7799", "-1.7799 -1.7799 0.0000", "0.0000 1.7799 1.7799"], "supercell_matrix": [[-3, 0, 3], [-3, 0, -3], [-3, -6, -3]], "nearest_image_Å": 10.7}, "run_times": ["a rough start in PBEsol or PBEsol+U, an HSE06 relaxation, and the couplings in HSE06 and then in the three other methods, in VASP (216 atoms): 2,270 s on 16 vCPUs (AMD EPYC).", "a rough start in PBEsol or PBEsol+U and an HSE06 relaxation of the other state, in VASP (216 atoms): 1,127 s on 16 vCPUs (AMD EPYC)."]}